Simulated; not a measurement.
{"formula": "BaGdAgSeS2", "space_group": "Cmcm", "property": "Mössbauer parameters", "of": {"nucleus": "155Gd"}, "method": {"name": "r²SCAN+rVV10", "program": "dft", "known_error": "In our tests its isomer shifts missed 17 measured ones by 0.02 mm/s on average, of a range of 0.7."}, "notes": ["The parameters are for atoms at rest. Velocities are for the γ ray of 86.5 keV. The coupling is eQVzz, for the ground level's tabulated quadrupole moment Q of +1270 mb (Stone, IAEA, INDC(NDS)-0833, 2021).", "The isomer shift is against a source in SmPd₃, from the density at the nucleus by a straight line that is fitted to the measured shifts of 17 sites. Thirteen of those sites are in closely related silicides, and none is in an oxide. In our tests on three metals, Vzz was 0.4 to 1.6 times the measured one.", "Spin–orbit coupling is left out, which can move the gradients at and beside Gd. In our tests it moved some heavy elements' by next to nothing, and Bi's in Bi₂Se₃ by over half.", "The gradients are those of the magnetic state, whose order, uneven filling of the orbitals or slight distortion can give a site a gradient or an asymmetry that the structure's symmetry forbids.", "The remaining notes are on the crystal's structure and ground state.", "The gap in r²SCAN+rVV10 is typically 20 to 30% too narrow, by our tests.", "r²SCAN+rVV10 can choose the wrong magnetic order, or give one to a crystal that really has none."], "values": {"sites": {"Gd": {"isomer_shift_mm_per_s": 0.56, "quadrupole_coupling_mm_per_s": 2.78, "Vzz_1e21_V_per_m2": 6.33, "asymmetry": 0.47, "Vzz_axis": "at 64° to its shortest bond (to S)"}}}, "structure": {"cell": {"a": 4.16, "b": 13.892, "c": 10.605}, "sites": [["Ag", "4c", 0, 0.4692, 0.25], ["Ba", "4c", 0, 0.7577, 0.25], ["Gd", "4a", 0, 0, 0], ["Se", "4c", 0, 0.0845, 0.25], ["S", "8f", 0, 0.3682, 0.0548]], "relaxed_in": "r²SCAN+rVV10", "starting_structure": "a calculated one from the Open Quantum Materials Database"}, "ground_state": {"method": "r²SCAN+rVV10", "program": "dft", "energy_above_hull_meV_per_atom": 27, "magnetic_order": "antiferromagnetic"}, "notes_on_the_results": {"notes": ["No hyperfine field is given, since in our tests at Eu and Gd its contact part was 3 to 8 times the whole measured field."]}, "run_times": {"this_property": ["r²SCAN+rVV10 single point with electric field gradients (24 atoms, 72 k-points, spin-polarised): 1.7 min on 16 vCPUs (Intel Xeon)."]}}